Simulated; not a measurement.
{"film": "amorphous InGaZnO₄ (cooled at 3 K/ps)", "defect": "one added H", "method": "Plane-wave PAW DFT in VASP 6.6.1, with the potentials In_d, Ga_d_GW, Zn, O and H, at 450 eV, in a periodic amorphous cell of about 72 metal atoms, made self-consistent at the one k-point (¼, ¼, ¼). Each run begins with a rough one in PBEsol, which in a charged cell gives a BRMIX warning, as it starts from neutral atoms. Every run is a single point at a structure that r²SCAN relaxed in our DFT code, in a cell that a learned potential had quenched. A defect's structure is a minimum from a search about one site. It needn't be the lowest there, nor its charge the stable one. The cell has one defect for about 100 O, and a uniform background cancels any charge. Its O are matched to the perfect film's by the least movement, which also names any vacant site, and a distance from the defect is from the nearest of that site and its H. r²SCAN and LAK are meta-GGAs, and HSE06 is a screened hybrid. A quadrupole coupling, as NMR sees it, is C_Q = eQV_zz/h, where V_zz is the largest principal value in size of the electric field gradient at the nucleus, with the atoms at rest and no spin. η is that tensor's asymmetry, from 0 to 1, and near 1 the sign of C_Q means little. Q is 2.85783 for ²H, −25.58 for ¹⁷O, 772 for ¹¹⁵In, 107 for ⁷¹Ga and 122 for ⁶⁷Zn, in mb (Pyykkö, Mol. Phys. 116, 1328, 2018), the last good to 8%. The cores are frozen, so their polarisation is left out. The atoms described are any H, any hydroxyl's O, the nearest metal to any H on metal and, where electrons are trapped, the nearby metal or pair of metals whose spheres gain most s electrons in r²SCAN. Beside an H, those must also match the metals that hold the electrons in our DFT code. If that leaves no O or no metal, the most changed one is added, which is that within 4 Å whose 1s level the defect moves most, up or down. In, Ga and Zn count as bonded to O within 2.65, 2.35 and 2.5 Å, and to H within 2.45, 2.2 and 2.25, and H to O within 1.3.", "film's_making": "The film is modelled by 8 cubic, periodic and stoichiometric cells of 168 atoms, with no surface and no hydrogen of their own. A learned potential cooled each from a melt, at 3 K/ps from 1,900 to 700 K, at no pressure. r²SCAN relaxed the cells to zero pressure, though a cube keeps a shear stress of about 1 GPa, and aged them: it put a vacancy (neutral, and +2) or a proton at each O, or a hydride beside each metal atom, relaxed, undid that and relaxed again, and kept any form that was over 0.04 eV lower with no O–O or metal–metal bond. A wider search can still find lower ones. A sputtered or ALD film isn't made so, and its structure may differ.", "known_errors": "Against PySCF's r²SCAN with all electrons in 11 small molecules, the gradients at In, Ga and Zn were on average 10 to 12% too small with the usual potentials, and 2 to 4% with semicore ones, which free the next s and p shells. With either they were about 4% too small at O, and 3% too large at H. In four cells of amorphous InGaZnO₄, semicore potentials raised In's by 10%, Ga's by 9% and Zn's by 4%. No value here is corrected for that. In five defects' cells with the usual potentials, a cutoff of 600 eV or four k-points moved an element's in r²SCAN by under 1% on average. No larger cell was tried, and no second code has repeated a film.", "lab_check": "Against seven measured couplings of Zn, Ga and O in crystalline oxides and hydroxides, r²SCAN's median miss was 20%, which misses our bar of 15%, LAK's 20% and HSE06's 18%. r²SCAN's were 20 to 26% too small at three Ga, 43% at the one Zn, and up to 17% too large at three O. With semicore potentials, which we tried afterwards, its median miss was 18%. We found none at In or H, or in a film.", "series": "Quadrupole couplings: added H atoms in amorphous InGaZnO₄ (cooled at 3 K/ps)", "cell": {"name": "cell 8, site 120", "atoms_with_no_defect": "In24 Ga24 Zn24 O96", "side_Å": 12.8, "film's_density_g/cm³": 5.88}, "charge": "−1", "hydrogen_is": "H on metal", "atoms_within_4_Å_of_the_defect_or_described_below,_by_their_numbers_in_this_cell,_xyz_in_Å": "H 168: 0.00 0.00 0.00; In 3: 1.16 0.08 -1.49; In 22: -0.52 -1.96 0.23; O 126: -1.63 1.78 -0.21; O 111: 1.70 -1.76 -0.43; O 114: -2.41 -1.07 -0.22; Ga 35: -2.55 0.50 0.77; O 120: 1.82 0.45 1.98; Ga 31: 2.17 -1.20 1.29; O 92: 0.58 -1.75 2.12; O 134: -0.46 -0.81 -2.71; O 75: 2.27 1.86 -0.69; Zn 57: 1.77 2.21 1.10; Zn 59: -0.02 -0.09 3.11; O 128: -1.93 0.04 2.48; Ga 47: -1.00 3.29 0.60; O 100: 0.82 1.50 -3.08; O 76: 0.23 3.04 1.93; O 121: -0.44 -3.35 -1.35; In 18: -2.70 -0.98 -2.35; O 167: 3.12 -0.05 -2.47", "about_this_form": ["This form came from a search for H on metal, which usually isn't the lowest at this charge: in r²SCAN a hydroxyl beside a metal–metal bond is often lower."], "nuclei": [{"nucleus": "²H of atom 168", "is": "an H on metal", "neighbours_(and_how_many_O_each_metal_has)": "In at 1.89 Å (5 O), In at 2.04 Å (5 O); nearest O at 2.42 and 2.49 Å", "C_Q_MHz": {"r²SCAN": 0.035, "LAK": 0.036, "HSE06": 0.036}, "η": {"r²SCAN": 0.67, "LAK": 0.66, "HSE06": 0.68}}, {"nucleus": "¹⁷O of atom 111", "is": "the most changed O within 4 Å", "neighbours_(and_how_many_O_each_metal_has)": "Ga at 1.87 Å (4 O), Zn at 2.12 Å (5 O), In at 2.19 Å (5 O), In at 2.33 Å (5 O)", "from_the_defect_Å": 2.49, "in_the_perfect_film": "Ga at 1.85 Å (4 O), In at 2.02 Å (5 O), In at 2.13 Å (5 O)", "moved_from_there_Å": 0.58, "in_the_perfect_film_in_r²SCAN": {"C_Q_MHz": 3.18, "η": 0.37}, "C_Q_MHz": {"r²SCAN": 3.27, "LAK": -3.03, "HSE06": 3.34}, "η": {"r²SCAN": 0.94, "LAK": 0.99, "HSE06": 0.91}}, {"nucleus": "¹¹⁵In of atom 3", "is": "the nearest metal to an H on metal", "neighbours": "O at 2.16, 2.19, 2.20, 2.21 and 2.24 Å; H at 1.89 Å; nearest metal Ga at 3.09 Å", "from_the_defect_Å": 1.89, "in_the_perfect_film": "O at 2.02, 2.10, 2.15, 2.16 and 2.18 Å; nearest metal Ga at 3.01 Å", "moved_from_there_Å": 0.19, "in_the_perfect_film_in_r²SCAN": {"C_Q_MHz": 352, "η": 0.69}, "C_Q_MHz": {"r²SCAN": -194, "LAK": -193, "HSE06": -204}, "η": {"r²SCAN": 0.56, "LAK": 0.56, "HSE06": 0.56}}], "other_atoms_within_4_Å": {"columns": "the atom (and its neighbours), its distance from the defect in Å, C_Q in MHz in the perfect film in r²SCAN, the same here in r²SCAN, LAK and HSE06, and η here in r²SCAN", "rows": ["In 22 (5 O and 1 H, was 5 O) 2.04 91 88 86 92 0.86", "O 126 (Ga2Zn) 2.43 2.55 4.08 3.90 4.17 0.45", "O 114 (In2Ga) 2.64 5.45 4.93 4.63 5.11 0.24", "Ga 35 (4 O) 2.71 9.7 -8.2 -8.1 -8.5 0.82", "O 120 (InGaZn2) 2.72 2.66 -3.52 -3.39 -3.60 0.86", "Ga 31 (4 O) 2.80 23.6 22.9 22.9 24.0 0.61", "O 92 (In2GaZn) 2.81 1.73 2.10 2.05 -2.18 0.97", "O 134 (In2GaZn) 2.86 1.41 1.80 1.73 1.91 0.61", "O 75 (In3Zn) 3.02 1.25 -1.21 -1.09 -1.25 0.14", "Zn 57 (4 O) 3.04 -18.2 -19.0 -19.3 -19.7 0.84", "Zn 59 (5 O) 3.11 -16.5 19.0 19.5 19.4 1.00", "O 128 (Ga2Zn) 3.14 5.28 5.43 5.08 5.62 0.49", "Ga 47 (4 O) 3.49 -13.6 -14.3 -14.3 -14.7 0.94", "O 100 (In2GaZn) 3.52 -1.41 -1.77 -1.63 -1.89 0.45", "O 76 (InGaZn) 3.60 5.74 5.72 5.30 5.94 0.30", "O 121 (In2Zn2) 3.64 3.73 3.81 3.60 3.98 0.14", "In 18 (6 O) 3.71 -225 -214 -213 -225 0.44", "O 167 (In3Zn) 3.98 -2.74 -2.64 -2.49 -2.76 0.85"]}, "run_times": ["r²SCAN ground state, with core levels and field gradients, in VASP, 2 runs (168 to 169 atoms): 799 to 1,055 s each on 16 vCPUs (AMD EPYC, Intel Xeon).", "LAK ground state, with core levels and field gradients, in VASP (169 atoms): 1,024 s on 16 vCPUs (AMD EPYC).", "HSE06 ground state, with core levels and field gradients, in VASP (169 atoms): 2,996 s on 16 vCPUs (Intel Xeon)."]}